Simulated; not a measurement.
{"formula": "BaPt3Cu2", "space_group": "P6/mmm", "property": "phonon-limited electrical resistivity", "method": {"name": "Harmonic phonons and their coupling to the electrons by linear response in r²SCAN, without spin–orbit coupling, and then the Boltzmann equation, whose result our own script scales to the converged plasma energy", "program": "dft", "known_error": "In our tests it gave 0.35 to 1.6 times the measured resistivities of 37 compounds, and typically 0.85 times."}, "notes": ["The mesh of phonons stands for a supercell 11 Å wide. The electrons' smearing of 0.4 eV, with which the phonons were calculated, can hide a weak charge-density wave. For the sums over the Fermi surface, the phonons and their coupling were interpolated onto a much denser mesh.", "The resistivity that is given without an axis is the inverse of the conductivity's mean over directions, the mean free path is a mean too, and the plasma energy a root mean square.", "The wire is a square one along the best of three directions at right angles, whose walls scatter every electron diffusely. Wires in other directions may differ: in our two tests on cubic metals, they gave up to 7% more in NiAl, and about twice as much in ReO₃.", "Spin–orbit coupling is left out, which may matter with Pt.", "In our tests on 20 superconductors, λ in r²SCAN was typically 1.5 times the value inferred from experiment."], "caution": "Some of these results are doubtful; see the notes after them.", "values": {"resistivity_300K_microohm_cm": 19, "resistivity_by_axis_300K_microohm_cm": {"a": 20, "c": 16}, "resistivity_rise_300K_percent_per_K": 0.35, "resistivity_77K_microohm_cm": 3.7, "resistivity_of_8nm_wire_along_best_of_three_axes_300K_microohm_cm": 41, "current_weighted_mean_free_path_300K_nm": 15, "drude_lifetime_300K_fs": 20, "electronic_thermal_conductivity_by_wiedemann_franz_300K_W_per_m_K": 40, "plasma_energy_eV": 3.6, "plasma_energy_by_axis_eV": {"a": 3.6, "c": 3.5}, "root_mean_square_fermi_speed_1e6_m_per_s": 0.54, "states_of_both_spins_at_fermi_level_per_eV_per_atom": 0.31, "electron_phonon_coupling_lambda": 0.21, "transport_electron_phonon_coupling": 0.21, "phonon_energy_below_which_half_of_the_transport_coupling_lies_meV": 11, "phonon_energy_below_which_half_of_the_resistivity_at_77K_lies_meV": 10}, "structure": {"cell": {"a": 5.518, "c": 4.102}, "sites": [["Ba", "1a", 0, 0, 0], ["Pt", "3g", 0.5, 0, 0.5], ["Cu", "2c", "1/3", "2/3", 0]], "relaxed_in": "r²SCAN", "starting_structure": "a calculated one from the Alexandria database"}, "ground_state": {"method": "r²SCAN", "program": "dft", "energy_above_hull_meV_per_atom": 0, "magnetic_order": "none"}, "notes_on_the_results": {"notes": ["A separate calculation in PBEsol, with spin–orbit coupling, gave 32 μΩ cm at 300 K, so either value may be well off.", "The density of states is averaged over much less than 0.1 eV, and a mean over that range differs from it.", "In μΩ cm, the resistivity is 1207 times the transport coupling, λ_tr, over the square of the plasma energy in eV, times 0.98 for how fully 300 K excites the phonons, and times 0.95 for the rest: the current favours the states that scatter least, and the bands change within kT of the Fermi level. The rise with temperature and the value at 77 K are by Ziman's formula, which at 77 K lay 10 to 80% above the full Boltzmann equation in our tests.", "The mean free path isn't scaled to the converged plasma energy, and its convergence with the mesh for the Fermi surface wasn't checked. With an eighth of the points on the mesh for the Fermi surface, the resistivity comes out 3% lower, and changes by up to 4% along single directions, and the wire's differs by 3%. The full mesh's density of states is within 3% of the converged one. The phonons' own mesh wasn't refined. At q = (0, 0, 0.5) and q = (0.5, 0, 0.5) in the reciprocal axes of the cell that is given, where a distortion would double the primitive cell, the phonons are merely interpolated, so an instability there could be missed."]}, "run_times": {"this_property": ["r²SCAN single point, 2 runs (6 atoms): 7 s (96 k-points) and 21 s (972 k-points) on 4 vCPUs (Intel Xeon).", "r²SCAN relaxation (6 atoms, 441 k-points, 2 steps): 10 s on 4 vCPUs (Intel Xeon).", "r²SCAN DFPT electron–phonon coupling with its ground state, Boltzmann resistivity and Eliashberg equations (6 atoms, 324 k-points, 12-point q-mesh, 6,144-point fine k- and q-mesh): 4.6 min on 16 vCPUs (AMD EPYC).", "Together these used 76 vCPU-minutes."]}}